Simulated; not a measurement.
{"property": "capture of carriers at a defect's level", "host": "monoclinic HfO₂", "formula": "HfO2", "space_group": "P2_1/c", "defect": "Tc on a site of Hf", "symbol": "Tc_Hf", "level": "(-4/-5)", "series": ["Capture at the levels of Tc_Hf in monoclinic HfO₂", "Capture at the (-4/-5) level of Tc_Hf in monoclinic HfO₂, alone and with a neighbouring defect", "Capture at the (-4/-5) level of defects on a site of Hf in monoclinic HfO₂", "Capture at the (-4/-5) level of Tc on a cation's site, in several hosts"], "method": "Every value is calculated by DFT, and not measured, in our plane-wave PAW DFT code. Each is under its method's name: the screened hybrid HSE06; DD-r²SCAN, which is r²SCAN with a share of 1/ε∞ = 0.22 of unscreened exact exchange; the middle-range hybrid HISS; or plain r²SCAN, whose gap is too narrow. The cell has 144 sites, on r²SCAN's lattice, with one mean-value k-point and smooth cutoffs centred on 510 eV (HSE06 and HISS) and 540 eV (DD-r²SCAN and r²SCAN). Each charge's start came from a search of many sites, shapes and spins in r²SCAN and HSE06. HSE06 relaxed those starts. To find two states that a downhill path joins, one charge's structure is then given the other charge and relaxed. Each method relaxed both states at those spins, and followed each along the line through the minima, with closed shells kept unpolarised. Lower electronic states were searched for at both minima's structures, and not at the other points. The points take a looser SCF tolerance than the default, which moved a test's energy by under 0.2 meV. Where the carrier leaves its orbital on the defect, the difference of the two curves is extended as a straight line. Levels have Kumagai and Oba's correction (Phys. Rev. B 89, 195205), and count from that method's own band edges. The ions beyond the cell are added, as a second vibration that a point charge displaces, to the relaxation energies, Huang–Rhys factors, light, barriers and cross-sections. Cross-sections follow Alkauskas, Yan and Van de Walle (Phys. Rev. B 90, 075202), on each method's anharmonic curves. All take HSE06's electron–phonon coupling with the bands within 26 meV of the edge, uncorrected for the cell's charge, and a point charge's Sommerfeld factor at HSE06's harmonic mean mass. That analysis is by our own code. There is no spin–orbit coupling, dispersion term, vibrational entropy or narrowing of the gap by vibrations.", "lab_check": {"result": "This kind missed most of the marks that were set before it was compared with measurements. Only its levels passed. The figures are HSE06's, mostly for Si, Ge and GaN, and no gate oxide or silicon nitride was checked.", "levels": "Passed in HSE06 and DD-r²SCAN, and missed in the other two. 55 of 57 were found, and missed by 0.13 eV on average (10% of the gap), and by up to 0.67. DD-r²SCAN's missed by 0.13, HISS's by 0.18 and r²SCAN's by 0.28. Differences within a host missed by 0.14 eV, which is 90% of their mean size, though those over 0.2 eV had the right sign in 93% of pairs. The only three in oxides (Ga₂O₃ and ZnO) were all about 0.4 eV too shallow (34 to 71% of their depth). HSE06's gaps of GaN and AlN are 8% too narrow, and the other hybrids' 5 to 16% too wide. Oxides' gaps may be further off.", "relaxation_energies": "Missed. 20 were too large by 0.17 eV on average (53% of the measured mean), as an offset and not a factor, and the other hybrids' were larger still. In GaN about 0.07 eV of that comes from how the measured ones are defined. Changes within a host were good to 28%, and those over 0.1 eV had the right sign in 96% of pairs. Ten phonon energies were 37% too low, largely as they leave out the ions beyond the cell.", "light": "Missed. All 16 energies were too low, by 0.45 eV on average (17%; DD-r²SCAN's missed by 12% and HISS's by 11%) and by up to 1.3 in ZnO, though changes over 0.2 eV within a host all had the right sign. Ten widths in GaN were within 11% on average, but their order was unreliable.", "cross_sections": "Missed badly. 30 of 44 got a value. The 16 that release under three times their relaxation energy were off by a median factor of 10, and by up to 10⁵. The other 14 were off by a median factor of about 6,000, and by up to 10¹⁰ or more, nearly all too low, as were all 7 at attractive centres.", "barriers": "Missed. The cross-sections' own had a value for only 11, which missed by 0.02 eV on average, or as much as their size. Of the 16 classical barriers on the curves, 8 were under 0.1 eV, and the rest were 0.12 to 2.3 eV. So a high barrier or a small cross-section here doesn't show that the real capture is slow."}, "known_error": "A random sample, of 69 levels of 25 defects, was repeated in HSE06 in a cell about twice as large, at one k-point. In gaps over 2 eV the levels moved by 0.3% of the gap on average, the relaxation energies by 1.5% of their mean and the barriers by 5% of theirs. In narrower gaps those were 1.3%, 7% and 27%, the last mostly in a few cases. Cross-sections typically moved under twofold, but at worst by over 10⁵ (in Ge). By the later, fuller set of those repeats, about one in nine distances between the minima, and one in seven Huang–Rhys factors, moved by 10% or more. Searching 26 crossings in all coordinates changed their barriers by about 20% of their mean, and lowered 5 by over 0.1 eV. In a small cell, VASP's HSE06 repeated 172 sums of the two relaxation energies to 0.3% of their mean in the wider gaps, and to 0.5% in the narrower. In one more it ended in another electronic state, and was 55% higher. A barrier that rests on an extended curve is rough. Searching 47 defects again, with three times the random moves, found a state that was over 0.1 eV lower at 5 of their 154 stable charges (3%), all in oxides.", "definitions": "Q is the mass-weighted distance along the straight line from the higher charge's minimum (x = 0) to the lower's (x = 1). A charge's relaxation energy is its energy at the other's structure above its own minimum. Its phonon energy is from the cell's curvature along Q about that minimum, and its Huang–Rhys factor counts the phonons in its relaxation. A barrier on the curves is the least classical energy at which the two states meet, with the carrier at its band's edge. Tunnelling or a crossing off the line can make a real activation energy far lower, and a repulsive centre's field adds to it. Marcus's is (released − λ)²/4λ, for the mean relaxation energy λ, where the two are within twofold. A capture is inverted if it releases more than the final charge's relaxation energy. Light's energies are vertical ones, between the level and that band's edge. They're given where they lie in the gap and both charges keep the carrier on the defect, and don't show that it glows. A width is at half height, for a Gaussian. It takes one vibration along the line for all those in the cell, and so is narrower than they would give wherever soft and stiff ones both take part. A cross-section is for direct capture by many phonons alone, into one final structure, and is the coefficient over √(3kT/m), with the density-of-states mass. It leaves out capture through excited or hydrogen-like states, other vibrations, Auger capture and light, so a real one can be far larger. The carrier is taken to be in its band, though many oxides trap holes by themselves. A host's atom between the sites, with an empty site beside it, has sometimes just swung aside by about 1 Å, with its bonds whole. A small v is a vacancy.", "notes_with_values_in_HSE06_unless_they_name_another_method": ["In this host HSE06 traps a hole with no defect, about 0.11 eV from its band's edge. So a defect binds one only by as much as its level is deeper than that.", "Some of these results are doubtful; see the notes after them."], "band_gap_eV": {"HSE06": 5.72, "DD-r²SCAN": 6.58, "HISS": 6.58, "r²SCAN": 4.59}, "level_above_valence_band_eV": {"HSE06": 5.09, "DD-r²SCAN": 5.66, "HISS": 5.95, "r²SCAN": 4.17}, "distance_between_the_minima_u½Å": {"HSE06": 2.4, "DD-r²SCAN": 2.39, "HISS": 2.31, "r²SCAN": 2.29}, "longest_move_of_an_atom_Å": {"HSE06": 0.13, "DD-r²SCAN": 0.13, "HISS": 0.13, "r²SCAN": 0.12}, "part_of_each_relaxation_energy_from_ions_beyond_the_cell_eV": 0.28, "states": [{"charge": -4, "net_spin_μB": 1, "structure_in_HSE06": "One O lies between the sites, with 3 Hf at 2.04 to 2.34 Å and 4 O at 2.41 to 2.63 Å. One O lies between the sites, with 4 Hf at 2.11 to 2.24 Å and 5 O at 2.43 to 2.69 Å. One Tc lies 0.53 Å from a 7-fold site of Hf, with 4 O at 2.02 to 2.20 Å and 2 Hf at 2.61 to 2.70 Å. A 3-fold site of O is empty, 4.03 Å from the O, 1.79 Å from the O and 1.62 Å from the Tc. A 3-fold site of O is empty, 1.25 Å from the O, 1.22 Å from the O and 4.25 Å from the Tc. The two empty sites are 2.79 Å apart.", "relaxation_energy_eV": {"HSE06": 0.86, "DD-r²SCAN": 0.89, "HISS": 0.93, "r²SCAN": 0.78}, "phonon_energy_meV": {"HSE06": 29, "DD-r²SCAN": 30, "HISS": 32, "r²SCAN": 28}, "Huang_Rhys_factor": {"HSE06": 23.0, "DD-r²SCAN": 24.0, "HISS": 24.0, "r²SCAN": 21.0}}, {"charge": -5, "net_spin_μB": 0, "structure_in_HSE06": "One O lies between the sites, with 3 Hf at 2.05 to 2.31 Å and 5 O at 2.41 to 2.65 Å. One O lies between the sites, with 4 Hf at 2.12 to 2.23 Å and 5 O at 2.42 to 2.69 Å. One Tc lies 0.60 Å from a 7-fold site of Hf, with 4 O at 2.08 to 2.22 Å and 2 Hf at 2.54 to 2.57 Å. A 3-fold site of O is empty, 4.07 Å from the O, 1.83 Å from the O and 1.56 Å from the Tc. A 3-fold site of O is empty, 1.29 Å from the O, 1.17 Å from the O and 4.17 Å from the Tc. The two empty sites are 2.79 Å apart. Of the host's other atoms, these have drawn together: Hf–Hf from 3.91 to 3.23 Å.", "relaxation_energy_eV": {"HSE06": 0.81, "DD-r²SCAN": 0.85, "HISS": 0.9, "r²SCAN": 0.73}, "phonon_energy_meV": {"HSE06": 28, "DD-r²SCAN": 29, "HISS": 32, "r²SCAN": 27}, "Huang_Rhys_factor": {"HSE06": 22.0, "DD-r²SCAN": 23.0, "HISS": 23.0, "r²SCAN": 20.0}}], "electron_capture": {"reaction": "Tc_Hf(-4) + e⁻ → Tc_Hf(-5)", "centre": "repulsive", "energy_released_eV": {"HSE06": 0.63, "DD-r²SCAN": 0.92, "HISS": 0.63, "r²SCAN": 0.41}, "barrier_on_the_curves_eV": {"HSE06": 0.01, "DD-r²SCAN": 0.0, "HISS": 0.02, "r²SCAN": 0.04}, "Marcus's_barrier_eV": {"HSE06": 0.01, "DD-r²SCAN": 0.0, "HISS": 0.02, "r²SCAN": 0.04}, "emitted_light_eV": {"DD-r²SCAN": 0.07}, "absorbed_light_that_frees_the_carrier_eV": {"HSE06": 1.48, "DD-r²SCAN": 1.82, "HISS": 1.56, "r²SCAN": 1.19}, "doubts_on_the_cross_section": "A point charge overstates the repulsion of so heavy or weakly screened a carrier.", "direct_multiphonon_cross_section_at_300_K_cm²": {"HSE06": 6.7e-22, "DD-r²SCAN": 1e-21, "HISS": 4.1e-22, "r²SCAN": 2.6e-22}, "its_range_among_the_hybrids_in_decades": 0.4, "in_HSE06": {"coupling_eV_per_u½Å": 0.019, "coupling_taken_at": "Tc_Hf(-5)", "Sommerfeld_factor_at_300_K": 1.7e-07, "coefficient_at_300_K_cm³_per_s": 6.2e-15, "cross_section_cm²": {"150 K": 7e-24, "450 K": 5.4e-21}, "its_activation_energy_near_300_K_eV": 0.15}}, "hole_capture": {"reaction": "Tc_Hf(-5) + h⁺ → Tc_Hf(-4)", "centre": "attractive", "energy_released_eV": {"HSE06": 5.09, "DD-r²SCAN": 5.66, "HISS": 5.95, "r²SCAN": 4.17}, "barrier_on_the_curves_eV": {"HSE06": "over 2.5", "DD-r²SCAN": "over 2.5", "HISS": "over 2.5", "r²SCAN": "over 2.5"}, "Marcus's_barrier_eV": {"HSE06": "over 2.5", "DD-r²SCAN": "over 2.5", "HISS": "over 2.5", "r²SCAN": "over 2.5"}, "emitted_light_eV": {"HSE06": 4.24, "DD-r²SCAN": 4.76, "HISS": 5.01, "r²SCAN": 3.39}, "its_width_at_0_K_eV": {"HSE06": 0.48, "DD-r²SCAN": 0.48, "HISS": 0.5, "r²SCAN": 0.46}, "absorbed_light_that_frees_the_carrier_eV": {"DD-r²SCAN": 6.51}, "doubts_on_the_cross_section": "In HSE06 the capture releases over three times its relaxation energy, where one vibration gives far too little, and other routes usually take over. The coupling along the line is very weak, as it is where symmetry forbids it, so other vibrations, or a band just past the edge, may carry the capture. An attractive centre often captures much faster through its hydrogen-like states.", "direct_multiphonon_cross_section_at_300_K_cm²": {"HSE06": "under 1e-24", "DD-r²SCAN": "under 1e-24", "HISS": "under 1e-24", "r²SCAN": "under 1e-24"}, "in_HSE06": {"coupling_eV_per_u½Å": 0.0009, "coupling_taken_at": "Tc_Hf(-4)", "Sommerfeld_factor_at_300_K": 75.0}}, "agreement_between_methods": {"the_level_lies": {"in the gap's upper half": "HSE06, DD-r²SCAN, HISS and r²SCAN"}, "the_lower_barrier_on_the_curves_is": {"the electron's": "HSE06, DD-r²SCAN, HISS and r²SCAN"}, "the_electron's_capture_is": {"not inverted": "HSE06, HISS and r²SCAN", "inverted": "DD-r²SCAN"}, "the_hole's_capture_is": {"inverted": "HSE06, DD-r²SCAN, HISS and r²SCAN"}, "range_of_λ_among_the_hybrids_as_percent_of_its_mean": 9}, "atoms_in_HSE06": {"orbital_that_takes_the_carrier": "By Löwdin's projections at x = 0.5 and one k-point, which can make like atoms differ, it has 74% on Tc1 (mostly d), and 2% on the half of the atoms that is furthest from the defect.", "bonds_and_near_distances_that_change_most_Å_from_-4_to_-5": ["Hf1–O9 2.572 → 2.742", "Hf1–O10 2.487 → 2.638", "Hf1–Tc1 2.704 → 2.574", "O3–Tc1 2.015 → 2.085", "Hf3–Tc1 2.607 → 2.538", "Hf6–O5 2.161 → 2.097"], "columns": "atom | place at x = 0, in Å from the defect's middle | move to x = 1, in Å | moments at x = 0 and 1, in μB | Bader charges likewise", "nearest_atoms": ["O1 | -0.44 0.97 2.37 | 0.00 0.01 0.04 | 0.00 0.00 | -1.34 -1.35", "O2 | 0.38 -0.28 0.45 | -0.02 0.03 0.04 | -0.01 0.00 | -1.39 -1.39", "Tc1 | -0.25 -0.84 -2.76 | -0.03 0.04 0.07 | 0.92 0.00 | 0.61 0.29", "Hf1 | 1.78 -1.25 -1.01 | -0.11 0.05 -0.04 | -0.02 0.00 | 2.52 2.40", "Hf2 | 1.37 1.41 1.55 | -0.01 -0.01 0.00 | 0.00 0.00 | 2.75 2.75", "Hf3 | -0.73 0.92 -0.89 | -0.02 0.02 0.00 | -0.06 0.00 | 2.40 2.31", "Hf4 | -1.10 -0.94 1.98 | 0.00 0.01 0.01 | 0.00 0.00 | 2.75 2.74", "O3 | 1.36 -2.04 -2.90 | 0.03 0.03 -0.05 | 0.04 0.00 | -1.29 -1.30", "O4 | 0.77 0.54 -3.94 | 0.01 0.00 -0.03 | 0.03 0.00 | -1.32 -1.31", "O5 | -2.12 0.11 -2.32 | -0.10 0.04 0.05 | 0.02 0.00 | -1.37 -1.37", "O6 | -1.43 -2.55 -2.04 | 0.00 -0.03 0.00 | 0.01 0.00 | -1.38 -1.38", "Hf5 | -1.54 1.11 4.43 | 0.00 0.00 0.00 | 0.00 0.00 | 2.76 2.75", "O7 | -0.63 -0.68 4.13 | -0.01 -0.01 0.02 | 0.00 0.00 | -1.35 -1.35", "O8 | -2.29 0.07 0.33 | -0.01 0.00 0.04 | 0.00 0.00 | -1.42 -1.42", "Hf6 | -2.97 -1.43 -1.07 | 0.04 0.01 -0.01 | 0.00 0.00 | 2.73 2.70", "O9 | 3.25 -2.53 0.66 | 0.04 -0.03 0.03 | 0.00 0.00 | -1.41 -1.40", "O10 | 3.65 -2.54 -2.01 | 0.05 -0.03 -0.03 | 0.00 0.00 | -1.42 -1.41"]}, "curves_in_HSE06": {"columns": "x | Q in u½Å | the cell's energy in eV above its own minimum, of Tc_Hf(-4) | of Tc_Hf(-5). Brackets mark a point that the curve leaves out, as one charge's electrons are changing their state there or before it, and a dash one that wasn't obtained.", "points": ["-2.18 | -5.24 | 2.592 | (4.411)", "-1.59 | -3.82 | 1.395 | (3.199)", "-1.04 | -2.48 | 0.596 | 2.078", "-0.50 | -1.19 | 0.138 | 1.160", "0.00 | 0.00 | 0.000 | 0.531", "0.25 | 0.60 | 0.035 | 0.302", "0.50 | 1.20 | 0.142 | 0.135", "0.75 | 1.80 | 0.322 | 0.034", "1.00 | 2.40 | 0.574 | 0.000", "1.51 | 3.61 | 1.312 | 0.144", "2.03 | 4.87 | 2.397 | 0.605", "2.56 | 6.14 | 3.823 | 1.404", "3.11 | 7.47 | 5.654 | 2.603"]}, "host_crystal": {"primitive_cell_Å": ["5.1136 0.0000 -0.0068", "0.0000 5.1816 0.0000", "-0.8647 0.0000 5.2237"], "supercell_matrix": [[-1, 2, -1], [1, 2, 1], [2, -1, -1]], "nearest_image_Å": 12.4, "means_over_directions_in_r²SCAN": {"optical_permittivity": 4.55, "static_permittivity": 17.6, "mean_longitudinal_optical_phonon_meV": 83}, "masses_of_one_band_and_valley_in_HSE06": {"electron": {"density_of_states": 1.6, "harmonic_mean": 1.3}, "hole": {"density_of_states": 3.1, "harmonic_mean": 2.7}}}, "notes_on_the_results": {"notes_with_values_in_HSE06_unless_they_name_another_method": ["Tc_Hf(-4) is never the lowest charge (a negative U), by at least 0.10 eV: -2 and -5 are equal at 5.19 eV from the valence band's edge.", "In r²SCAN the charge correction of Tc_Hf(-5) is large or fits poorly, so the level is less sure."]}, "run_times": ["HSE06 relaxation and search for lower electronic states in our DFT code, 3 runs (144 atoms): 39 to 45 s each on one H200.", "HSE06 in our DFT code: both charges' relaxations, the points of both curves, and the searches for lower electronic states (144 atoms): 263 s on one H200.", "HSE06 relaxation of the perfect supercell, and band edges in the primitive cell, in our DFT code (144 atoms): 19 s on one H200.", "HSE06 electron–phonon couplings with the band edges in our DFT code (144 atoms): 176 s on one H200.", "DD-r²SCAN in our DFT code: both charges' relaxations, the points of both curves, and the searches for lower electronic states (144 atoms): 328 s on one H200.", "DD-r²SCAN relaxation of the perfect supercell, and band edges in the primitive cell, in our DFT code (144 atoms): 17 s on one H200.", "HISS in our DFT code: both charges' relaxations, the points of both curves, and the searches for lower electronic states (144 atoms): 410 s on one H200.", "HISS relaxation of the perfect supercell, and band edges in the primitive cell, in our DFT code (144 atoms): 49 s on one H200.", "r²SCAN in our DFT code: both charges' relaxations, the points of both curves, and the searches for lower electronic states (144 atoms): 1,316 s on 32 vCPUs (AMD EPYC).", "r²SCAN relaxation of the perfect supercell, and band edges in the primitive cell, in our DFT code (144 atoms): 20 s on 32 vCPUs (AMD EPYC)."]}